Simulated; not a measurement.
{"material": "amorphous SiO₂/largely crystalline HfO₂ with an oxide layer of 50% Ba and 50% V", "family": "dipole layers between amorphous silica and largely crystalline hafnia", "design": {"dopant": "Ba", "codopant": "V", "share": 50}, "added_cations_1e14_per_cm2": {"Ba": 3.63, "V": 3.63}, "method": "Learned potentials made this structure. NEP89 quenched the two films, and PET-MAD relaxed them, and then, with every mass set to 25 u, melted the middle of the stack at 5000 K, held it at 3200 K for 4.5 ps, cooled it to 1400 K in 9 ps and then to 100 K, and relaxed it. r²SCAN at 500 eV (PAW, Γ point, dipole correction) then relaxed it for up to 12 steps, towards 0.12 eV/Å. Atoms tagged 0 stayed where the potentials put them, and those tagged 2 moved as one body. The undoped stacks' and crystalline oxides' values were calculated beforehand in the DFT code, with the same PAW files. A threshold shift is the vacuum step of a blank, which is the same stack with a layer of HfO₂, less this stack's.", "check_against_measurements": "This method missed its check: for six elements, differences between mean shifts were 0.32 V off, where 0.25 was allowed and predicting no change gives 0.44. That supports a large change's direction, and not its size. The other quantities are unchecked. No measured shift was compared for Ba. No measured shift was compared for V.", "limits": "There is no silicon channel, gate metal or fixed charge, and the layer was put at the interface by hand. The potentials have no explicit long-range electrostatics. PET-MAD's energies favour large dipoles more than r²SCAN's do, so it probably exaggerates differences between layers. The slab's free faces can set its gap. The melt's height is fixed by an assumed volume for each oxide, which the added thickness mostly repeats.", "note": "This is one small glass. Its step scatters from glass to glass by 0.6 to 1.2 V, depending on the layer, so only the mean of many is a prediction. A state's shares are as the DFT code divides it among the atoms, and another division would give other shares.", "zero_of_the_shifts": "The blank only adds HfO₂ to HfO₂, which should shift nothing, yet its vacuum step lies 0.26 ± 0.05 V from that of the stack with no layer, for an unknown cause. So the zero of these shifts is unsure by about that much, and those from the blank were mostly more negative than the measured ones.", "threshold_shift_of_all_cells_V": {"mean": -0.621, "standard_error": 0.083, "cells": 127, "mean_from_the_stack_with_no_layer": -0.362}, "r2SCAN": {"vacuum_step_hafnia_less_silica_eV": -1.22, "slab_gap_eV": 2.094, "highest_filled_state_shares": {"O": 0.93, "Si": 0.0, "Hf": 0.04, "Ba": 0.02, "V": 0.01}, "lowest_empty_state_shares": {"O": 0.23, "Si": 0.02, "Hf": 0.0, "Ba": 0.0, "V": 0.75}, "threshold_shift_V": -0.602, "largest_force_left_eV_per_angstrom": 0.113, "dopants": {"Ba": {"effective_coordination_number": 6.14, "oxygen_bond_angstrom": 2.759, "share_of_its_oxygens_on_Si": 0.58, "share_of_its_oxygens_on_Hf": 0.25}, "V": {"effective_coordination_number": 3.88, "oxygen_bond_angstrom": 1.724, "share_of_its_oxygens_on_Si": 0.53, "share_of_its_oxygens_on_Hf": 0.18}}, "Si_O_Si_bridges": 40, "oxygens_on_one_Si": 16, "O_O_bonds": 0}, "structure_from_the_learned_potentials": {"cell_angstrom": [10.5, 10.5, 30.0], "elements": "O O Si O O O O O O Si Si Si Si O O Si O Si O O O Si Si O O Si O O Si O O O O Si O Si Si O O Si O O O O O O O O Si O O O Si O O O O Si Si Si Si O Si Si O O O O O Si O O Hf O O Hf O Hf Hf O O O Hf Hf O O Hf O Hf O Hf O O O Hf O Hf O O O O O Hf O O O O O O O O O O O O O O O O Hf O O Hf Hf O O O Hf O O Hf Hf O O O Hf O O Hf Hf O Hf Hf Hf Ba Ba V Ba O O O O V O V V O O O O O O O O Ba O", "tags": "1100100101001000111011101110101010011110011010010110010101100001001110102121212121212111222222121111122122221112111121111112112222112222122121221111111111111111111111", "positions_angstrom": [[7.225, 2.245, 16.756], [4.498, 8.792, 10.037], [0.344, 5.976, 6.315], [9.718, 9.804, 5.504], [4.918, 2.862, 10.618], [4.152, 6.838, 8.002], [7.251, 0.693, 5.388], [8.195, 4.656, 11.552], [0.529, 8.757, 7.622], [7.3, 0.344, 11.338], [0.458, 9.596, 8.994], [3.5, 6.407, 6.575], [5.095, 4.167, 11.616], [6.832, 5.11, 6.865], [0.654, 3.058, 8.046], [5.507, 4.121, 6.733], [7.068, 0.128, 9.77], [8.946, 8.486, 11.015], [7.842, 5.673, 9.18], [6.113, 8.684, 8.007], [3.042, 1.931, 8.676], [4.015, 3.129, 9.254], [7.386, 5.798, 10.692], [4.323, 5.068, 6.118], [0.795, 9.85, 12.743], [3.426, 1.048, 13.311], [6.135, 3.718, 12.799], [5.189, 3.599, 8.241], [1.41, 2.003, 9.001], [5.562, 2.706, 5.861], [5.814, 5.45, 10.88], [8.28, 10.356, 7.591], [5.936, 10.274, 11.937], [6.818, 10.139, 8.274], [4.544, 0.043, 5.471], [8.537, 2.399, 17.619], [7.705, 3.35, 12.486], [4.784, 8.034, 12.545], [9.486, 9.072, 9.604], [5.759, 1.071, 6.025], [3.595, 9.379, 7.622], [3.47, 10.319, 12.176], [8.461, 9.815, 11.835], [9.48, 6.137, 7.244], [10.008, 2.281, 16.891], [8.721, 3.647, 7.595], [3.735, 7.748, 5.613], [1.453, 9.074, 10.206], [0.486, 8.895, 5.988], [1.211, 2.348, 10.551], [7.76, 7.344, 11.081], [1.92, 6.02, 6.792], [4.563, 8.34, 8.426], [8.535, 9.905, 14.994], [1.916, 9.595, 5.543], [2.9, 4.183, 9.827], [0.292, 7.362, 5.418], [4.656, 9.368, 11.573], [1.1, 8.659, 11.786], [8.717, 0.44, 6.12], [3.476, 9.358, 5.994], [0.119, 4.393, 5.836], [10.071, 3.192, 6.83], [2.365, 9.956, 15.596], [9.642, 1.796, 6.118], [0.574, 0.648, 8.618], [4.794, 1.444, 13.994], [3.774, 6.17, 14.396], [7.748, 1.861, 11.754], [8.234, 5.179, 7.732], [10.198, 7.727, 11.724], [5.866, 0.78, 7.621], [6.612, 5.862, 23.086], [1.138, 8.812, 18.766], [4.863, 6.975, 22.795], [4.214, 7.022, 17.285], [6.61, 4.489, 24.558], [4.936, 1.718, 20.506], [1.364, 3.198, 24.186], [6.712, 8.6, 20.241], [3.114, 4.489, 24.556], [9.124, 9.375, 17.62], [8.363, 8.448, 24.182], [2.982, 10.052, 19.052], [1.366, 9.704, 22.599], [3.68, 4.532, 12.249], [10.165, 4.839, 19.388], [10.002, 0.893, 20.956], [3.112, 5.862, 23.083], [3.112, 9.739, 24.558], [10.113, 0.615, 23.082], [10.113, 4.492, 24.558], [3.113, 2.048, 24.612], [6.613, 7.298, 24.61], [1.183, 7.691, 20.633], [1.364, 4.453, 22.602], [8.252, 7.358, 20.449], [10.048, 6.149, 21.066], [5.542, 7.788, 16.235], [4.692, 0.636, 18.908], [0.747, 9.85, 15.881], [8.361, 4.453, 22.603], [8.363, 3.198, 24.185], [8.995, 6.597, 18.804], [10.113, 2.05, 24.61], [3.112, 7.298, 24.608], [4.863, 1.727, 22.795], [10.113, 7.301, 24.61], [8.569, 3.623, 18.757], [9.854, 7.504, 15.771], [2.285, 7.053, 16.701], [8.361, 9.703, 22.598], [3.132, 10.056, 16.994], [9.856, 8.689, 20.525], [6.395, 6.159, 20.913], [2.938, 8.742, 20.723], [8.362, 6.978, 22.794], [4.818, 5.38, 18.272], [6.743, 0.934, 21.042], [8.264, 2.358, 20.567], [3.564, 6.209, 20.918], [8.554, 1.188, 18.835], [0.569, 7.086, 17.498], [6.612, 0.612, 23.085], [3.524, 3.268, 20.345], [3.071, 0.849, 20.966], [10.112, 9.741, 24.551], [1.364, 8.448, 24.182], [4.862, 9.7, 22.601], [1.364, 1.73, 22.795], [10.106, 10.283, 19.263], [1.459, 2.395, 20.461], [4.864, 4.451, 22.6], [6.614, 2.048, 24.611], [6.613, 9.739, 24.557], [4.863, 8.446, 24.184], [1.15, 3.55, 18.949], [8.362, 1.729, 22.794], [3.112, 0.612, 23.086], [4.854, 4.801, 20.151], [1.362, 6.978, 22.793], [4.888, 7.969, 20.78], [10.112, 5.864, 23.086], [4.864, 3.197, 24.184], [10.389, 1.425, 13.648], [5.118, 3.375, 15.444], [9.62, 9.199, 15.97], [6.276, 10.053, 17.015], [1.332, 0.848, 19.082], [1.261, 6.293, 19.263], [2.529, 2.272, 12.683], [6.287, 3.289, 20.271], [2.224, 3.621, 11.494], [10.06, 3.349, 20.857], [3.46, 7.525, 13.577], [0.88, 3.537, 16.6], [2.465, 3.16, 16.697], [0.139, 5.12, 17.219], [0.7, 3.783, 14.976], [2.101, 7.486, 12.439], [8.619, 3.403, 13.758], [3.015, 8.74, 14.731], [4.378, 8.314, 18.805], [1.014, 4.537, 12.011], [9.983, 5.682, 13.703], [2.422, 0.716, 14.602]]}, "structure_after_r2SCAN": {"cell_angstrom": [10.5, 10.5, 30.0], "elements": "O O Si O O O O O O Si Si Si Si O O Si O Si O O O Si Si O O Si O O Si O O O O Si O Si Si O O Si O O O O O O O O Si O O O Si O O O O Si Si Si Si O Si Si O O O O O Si O O Hf O O Hf O Hf Hf O O O Hf Hf O O Hf O Hf O Hf O O O Hf O Hf O O O O O Hf O O O O O O O O O O O O O O O O Hf O O Hf Hf O O O Hf O O Hf Hf O O O Hf O O Hf Hf O Hf Hf Hf Ba Ba V Ba O O O O V O V V O O O O O O O O Ba O", "tags": "1100100101001000111011101110101010011110011010010110010101100001001110102121212121212111222222121111122122221112111121111112112222112222122121221111111111111111111111", "positions_angstrom": [[7.035, 2.282, 16.453], [4.498, 8.782, 10.034], [0.344, 5.976, 6.315], [9.718, 9.804, 5.504], [4.856, 2.92, 10.62], [4.152, 6.838, 8.002], [7.251, 0.693, 5.388], [8.124, 4.676, 11.575], [0.529, 8.757, 7.622], [7.281, 0.327, 11.34], [0.458, 9.596, 8.994], [3.5, 6.407, 6.575], [5.053, 4.244, 11.585], [6.832, 5.11, 6.865], [0.654, 3.058, 8.046], [5.507, 4.121, 6.733], [7.029, 0.111, 9.778], [8.932, 8.491, 10.987], [7.868, 5.654, 9.189], [6.113, 8.684, 8.007], [3.037, 1.93, 8.668], [3.994, 3.142, 9.229], [7.368, 5.827, 10.68], [4.323, 5.068, 6.118], [0.816, 9.722, 12.708], [3.435, 1.078, 13.256], [6.047, 3.744, 12.786], [5.189, 3.599, 8.241], [1.407, 2.001, 9.0], [5.562, 2.706, 5.861], [5.792, 5.499, 10.837], [8.28, 10.356, 7.591], [5.97, 10.186, 11.984], [6.818, 10.139, 8.274], [4.544, 0.043, 5.471], [8.353, 2.396, 17.318], [7.613, 3.349, 12.482], [4.716, 8.022, 12.541], [9.481, 9.093, 9.589], [5.759, 1.071, 6.025], [3.595, 9.379, 7.622], [3.5, 10.395, 12.082], [8.5, 9.848, 11.802], [9.48, 6.137, 7.244], [9.832, 2.27, 16.612], [8.721, 3.647, 7.595], [3.735, 7.748, 5.613], [1.454, 9.022, 10.172], [0.486, 8.895, 5.988], [1.222, 2.33, 10.559], [7.714, 7.386, 11.04], [1.92, 6.02, 6.792], [4.563, 8.34, 8.426], [8.313, 9.995, 14.694], [1.916, 9.595, 5.543], [2.86, 4.206, 9.756], [0.292, 7.362, 5.418], [4.648, 9.36, 11.565], [1.084, 8.545, 11.725], [8.717, 0.44, 6.12], [3.476, 9.358, 5.994], [0.119, 4.393, 5.836], [10.071, 3.192, 6.83], [2.126, 9.937, 15.334], [9.642, 1.796, 6.118], [0.574, 0.648, 8.618], [4.76, 1.349, 14.086], [3.695, 6.136, 14.503], [7.658, 1.872, 11.717], [8.234, 5.179, 7.732], [10.16, 7.665, 11.656], [5.866, 0.78, 7.621], [6.379, 5.78, 22.751], [0.904, 8.777, 18.475], [4.63, 6.894, 22.46], [4.021, 7.001, 16.898], [6.378, 4.408, 24.223], [4.72, 1.657, 20.164], [1.132, 3.117, 23.851], [6.476, 8.536, 19.998], [2.881, 4.408, 24.222], [8.865, 9.424, 17.313], [8.13, 8.367, 23.847], [2.777, 9.984, 18.756], [1.133, 9.622, 22.264], [3.643, 4.7, 12.168], [9.942, 4.799, 19.066], [9.764, 0.832, 20.648], [2.879, 5.78, 22.749], [2.88, 9.658, 24.223], [9.88, 0.534, 22.747], [9.88, 4.41, 24.224], [2.88, 1.967, 24.278], [6.38, 7.217, 24.276], [0.955, 7.646, 20.328], [1.132, 4.372, 22.267], [8.019, 7.303, 20.124], [9.804, 6.082, 20.739], [5.357, 7.836, 15.908], [4.484, 0.568, 18.576], [0.518, 9.905, 15.608], [8.128, 4.372, 22.268], [8.13, 3.116, 23.851], [8.783, 6.562, 18.469], [9.88, 1.969, 24.275], [2.879, 7.216, 24.274], [4.63, 1.645, 22.461], [9.88, 7.22, 24.275], [8.341, 3.636, 18.43], [9.626, 7.571, 15.5], [2.043, 7.107, 16.431], [8.129, 9.622, 22.263], [2.919, 9.987, 16.712], [9.617, 8.63, 20.204], [6.16, 6.071, 20.566], [2.712, 8.681, 20.432], [8.13, 6.896, 22.46], [4.599, 5.309, 17.865], [6.521, 0.901, 20.715], [8.034, 2.327, 20.262], [3.331, 6.111, 20.585], [8.37, 1.205, 18.534], [0.33, 7.074, 17.212], [6.38, 0.531, 22.75], [3.296, 3.209, 19.988], [2.858, 0.79, 20.638], [9.879, 9.66, 24.217], [1.131, 8.367, 23.847], [4.63, 9.618, 22.266], [1.132, 1.648, 22.46], [9.877, 10.251, 18.962], [1.253, 2.347, 20.129], [4.631, 4.37, 22.265], [6.381, 1.967, 24.277], [6.381, 9.658, 24.222], [4.631, 8.364, 23.849], [0.926, 3.514, 18.619], [8.13, 1.648, 22.459], [2.88, 0.531, 22.751], [4.619, 4.744, 19.767], [1.13, 6.897, 22.458], [4.656, 7.884, 20.45], [9.879, 5.782, 22.751], [4.631, 3.116, 23.849], [10.378, 1.436, 13.318], [4.878, 3.533, 15.424], [9.376, 9.266, 15.686], [5.857, 10.284, 16.189], [1.115, 0.8, 18.777], [1.029, 6.255, 18.959], [2.662, 2.379, 12.625], [6.049, 3.238, 19.896], [2.229, 3.685, 11.439], [9.845, 3.299, 20.526], [3.392, 7.42, 13.512], [0.771, 3.468, 16.385], [2.364, 3.092, 16.524], [-0.019, 5.093, 16.852], [0.671, 3.664, 14.741], [2.089, 7.349, 12.318], [8.55, 3.354, 13.73], [2.805, 8.717, 14.474], [4.114, 8.201, 18.499], [0.978, 4.547, 11.936], [9.881, 5.606, 13.707], [2.298, 0.736, 14.41]]}, "run_times": ["melt and quench of 2 cells with the learned potential PET-MAD, 64 runs (166 atoms): 2,913 to 5,235 s each on 4 vCPUs (AMD EPYC, Intel Xeon).", "r²SCAN relaxation, 128 runs (166 atoms): 122 to 1,188 s each on 16 vCPUs (AMD EPYC, Intel Xeon).", "HSE06 single point, 4 runs (166 atoms): 581 to 1,053 s each on 16 vCPUs (AMD EPYC)."]}